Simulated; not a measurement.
{"material": "amorphous Si₀.₉Al₀.₁O₁.₉₅ on Si", "family": "amorphous oxides melted in DFT on cubic channels", "design": {"channel": "Si", "host": "Si", "guest": "Al", "share": 0.1, "nitrogen": 0}, "what": "one periodic stack of amorphous Si₀.₉Al₀.₁O₁.₉₅ and Si(001), with two interfaces", "formula": "Al4O100Si127", "method": "A stack is periodic, with two abrupt interfaces on Si(001), and has no native oxide, interlayer, hydrogen or fixed charge. The insulator has just enough extra anions to take the electrons of the faces' cut bonds. The insulator was first melted and quenched between the faces by the learned potential PET-MAD. It was melted again by Langevin dynamics in r²SCAN (420 eV, Γ point, steps of 3 fs, every mass set to 25 u), for 3.6 ps at 4500 K, and cooled over 8.1 ps. The channel was held as the potential had left it, and its outer three planes were freed below 1100 K. Then r²SCAN relaxed it for up to about eight steps at one k-point, with the channel's inner planes held, and lined up the two sides by the potentials at their atoms. The insulator's edges are medians over 6 cells of the glass alone, which PET-MAD quenched and r²SCAN relaxed. They are from PBE0 with 1/ε∞ of exact exchange, in one snapshot of PET-MAD's zero-point and 300 K vibrations. The channel's edges are HSE06's at r²SCAN's lattice, with the valence edge raised as spin–orbit coupling raises r²SCAN's. The code is our DFT code, but for the channel's lattice and spin–orbit shift and the glass's ε∞, which are VASP's.", "check_against_measurements": {"summary": "This method failed its check, on eight pairs whose measured values were already known, all by internal photoemission in one group. The insulator's conduction edge over the channel's valence edge was 0.46 eV off about its mean miss (root mean square), where 0.35 was asked. The same stacks gave about 0.6 without the DFT melt, and one value for every pair would give 0.22. The edge lay 0.4 eV too low on silicon, on average, with ZrO₂'s 0.9 eV too low, and 0.4 eV too high on Ge and GaAs. Barriers for holes weren't scored. The channel's gap, which the barrier for electrons subtracts, is unchecked, as are the density, the permittivity and the bonds.", "properties": {}}, "caveats": ["The channel's faces keep much of the shape that the potential gave them. In trials, about three quarters of silicon's bonds to the insulator outlasted the DFT melt, and a third of Ge's and GaAs's. A silica-rich glass may melt only in part, as half or more of a silica layer's bonds outlasted it too.", "A stack has a gap if r²SCAN gives it over 0.3 eV at its one k-point. The others are averaged in, and the mean is unsound if they are the majority.", "By our own rule, a cell is partly crystallised if its cations' strongest Bragg peak is over half a perfect crystal's. Glassy ones have 0.15 to 0.4 of it, and some lie between.", "The hybrid's gaps of these glasses can miss those of real films by about 2 eV either way. Silica's is 9.9 eV against a measured 8.9 (Afanas'ev and Stesmans, 2000)."], "against_photoemission": "This very pair wasn't compared. In the check's SiO₂ on Si, without the DFT melt, the insulator's conduction edge over the channel's valence edge is 0.11 eV below the median of 3 series of measurements (whose values span 0.2 eV), and the barrier for holes is 1.13 eV above the median of 5 series of measurements (whose values span 0.5 eV). This design may miss by another amount.", "this_stack": {"electron_barrier_ev": 2.457, "hole_barrier_ev": 5.742, "r2scan_gap_at_one_k_point_ev": 1.376}, "mean_of_all_stacks": {"electron_barrier_ev": 3.284, "hole_barrier_ev": 4.917, "percent_with_a_gap": 50.0}, "partly_crystallised": false, "strongest_bragg_peak_of_the_cations": 0.264, "mean_atom_of_the_channel_faces": {"bonds_to_insulator_anions": 2.062, "bonds_to_insulator_cations": 0.0, "bonds_along_the_face": 0.0, "share_with_under_four_bonds": 0.0}, "largest_force_left_ev_angstrom": 0.153, "without_the_dft_melt": {"electron_barrier_ev": 3.122, "hole_barrier_ev": 5.076}, "share_of_face_bonds_that_outlasted_the_dft_melt": 0.88, "share_of_insulator_bonds_that_outlasted_it": 0.57, "oxygen_oxygen_bonds": 0, "structure_from_learned_potential": {"lattice_angstrom": [[10.88, 0.0, 0.0], [0.0, 10.88, 0.0], [0.0, 0.0, 31.193]], "sites_fractional": [["Si", 0.9878, 0.9885, 0.4342], ["Si", 0.2756, 0.2543, 0.4331], ["Si", 0.0295, 0.518, 0.4312], ["Si", 0.2241, 0.7328, 0.4348], ["Si", 0.5283, 0.9941, 0.4326], ["Si", 0.7146, 0.2168, 0.4381], ["Si", 0.4659, 0.4761, 0.4435], ["Si", 0.7864, 0.7746, 0.4329], ["Si", 0.1335, 0.3692, 0.3911], ["Si", 0.3836, 0.1124, 0.3921], ["Si", 0.1254, 0.8772, 0.3912], ["Si", 0.3754, 0.6243, 0.3959], ["Si", 0.6181, 0.3746, 0.3982], ["Si", 0.872, 0.1293, 0.3942], ["Si", 0.6393, 0.8687, 0.3882], ["Si", 0.8802, 0.6219, 0.3915], ["Si", 0.9987, 0.2508, 0.3496], ["Si", 0.2514, 0.9993, 0.3484], ["Si", 0.0002, 0.7509, 0.3478], ["Si", 0.2542, 0.5013, 0.3489], ["Si", 0.5009, 0.2503, 0.3498], ["Si", 0.7553, 0.0039, 0.3474], ["Si", 0.5001, 0.7465, 0.3499], ["Si", 0.7463, 0.4964, 0.3514], ["Si", 0.125, 0.125, 0.3052], ["Si", 0.375, 0.375, 0.3052], ["Si", 0.125, 0.625, 0.3052], ["Si", 0.375, 0.875, 0.3052], ["Si", 0.625, 0.125, 0.3052], ["Si", 0.875, 0.375, 0.3052], ["Si", 0.625, 0.625, 0.3052], ["Si", 0.875, 0.875, 0.3052], ["Si", 0.0, 0.0, 0.2616], ["Si", 0.25, 0.25, 0.2616], ["Si", 0.0, 0.5, 0.2616], ["Si", 0.25, 0.75, 0.2616], ["Si", 0.5, 0.0, 0.2616], ["Si", 0.75, 0.25, 0.2616], ["Si", 0.5, 0.5, 0.2616], ["Si", 0.75, 0.75, 0.2616], ["Si", 0.125, 0.375, 0.218], ["Si", 0.375, 0.125, 0.218], ["Si", 0.125, 0.875, 0.218], ["Si", 0.375, 0.625, 0.218], ["Si", 0.625, 0.375, 0.218], ["Si", 0.875, 0.125, 0.218], ["Si", 0.625, 0.875, 0.218], ["Si", 0.875, 0.625, 0.218], ["Si", 0.0, 0.25, 0.1744], ["Si", 0.25, 0.0, 0.1744], ["Si", 0.0, 0.75, 0.1744], ["Si", 0.25, 0.5, 0.1744], ["Si", 0.5, 0.25, 0.1744], ["Si", 0.75, 0.0, 0.1744], ["Si", 0.5, 0.75, 0.1744], ["Si", 0.75, 0.5, 0.1744], ["Si", 0.125, 0.125, 0.1308], ["Si", 0.375, 0.375, 0.1308], ["Si", 0.125, 0.625, 0.1308], ["Si", 0.375, 0.875, 0.1308], ["Si", 0.625, 0.125, 0.1308], ["Si", 0.875, 0.375, 0.1308], ["Si", 0.625, 0.625, 0.1308], ["Si", 0.875, 0.875, 0.1308], ["Si", 0.9986, 0.9999, 0.0858], ["Si", 0.2516, 0.2473, 0.0872], ["Si", 0.9977, 0.5014, 0.0864], ["Si", 0.2472, 0.7561, 0.0848], ["Si", 0.4998, 0.0002, 0.0856], ["Si", 0.7503, 0.2487, 0.0867], ["Si", 0.4957, 0.5081, 0.0883], ["Si", 0.7552, 0.7443, 0.0886], ["Si", 0.1188, 0.3697, 0.0452], ["Si", 0.3787, 0.1289, 0.0405], ["Si", 0.1242, 0.8814, 0.0385], ["Si", 0.3763, 0.6343, 0.0417], ["Si", 0.6275, 0.3857, 0.048], ["Si", 0.8665, 0.1178, 0.0414], ["Si", 0.632, 0.8682, 0.0469], ["Si", 0.8748, 0.625, 0.0409], ["Si", 0.0049, 0.231, 0.0006], ["Si", 0.2243, 0.0389, 0.996], ["Si", 0.9794, 0.7682, 0.9968], ["Si", 0.268, 0.4776, 0.0068], ["Si", 0.4896, 0.2876, 0.004], ["Si", 0.7638, 0.9655, 0.9983], ["Si", 0.5305, 0.7374, 0.9993], ["Si", 0.7233, 0.5201, 0.9992], ["O", 0.4522, 0.5582, 0.8248], ["Si", 0.9939, 0.4923, 0.6473], ["Si", 0.1219, 0.1385, 0.5074], ["O", 0.8627, 0.397, 0.5442], ["O", 0.9292, 0.0165, 0.6014], ["Si", 0.5021, 0.3056, 0.9123], ["Al", 0.0375, 0.9039, 0.7316], ["Al", 0.7307, 0.2161, 0.8617], ["O", 0.6612, 0.8654, 0.8908], ["O", 0.1587, 0.6708, 0.5906], ["O", 0.9178, 0.9347, 0.7685], ["O", 0.3419, 0.1449, 0.7378], ["O", 0.217, 0.034, 0.7946], ["O", 0.8082, 0.9459, 0.5283], ["O", 0.3758, 0.3814, 0.994], ["Si", 0.8751, 0.3859, 0.9291], ["O", 0.4795, 0.6023, 0.6764], ["Si", 0.544, 0.8618, 0.7599], ["Si", 0.4589, 0.2209, 0.723], ["O", 0.7988, 0.0657, 0.8242], ["O", 0.3591, 0.6478, 0.7464], ["O", 0.0312, 0.1331, 0.8416], ["Si", 0.3939, 0.8408, 0.505], ["O", 0.9939, 0.7363, 0.8245], ["Si", 0.4425, 0.5745, 0.5405], ["Si", 0.7254, 0.7417, 0.8726], ["O", 0.8314, 0.3516, 0.88], ["O", 0.8885, 0.3962, 0.6627], ["O", 0.8423, 0.8081, 0.6238], ["Si", 0.5762, 0.9255, 0.9276], ["O", 0.9697, 0.3434, 0.7895], ["O", 0.9663, 0.4454, 0.4708], ["Si", 0.2395, 0.696, 0.8705], ["O", 0.8656, 0.7263, 0.8938], ["O", 0.1799, 0.9704, 0.7178], ["Si", 0.3435, 0.6238, 0.6958], ["O", 0.2569, 0.099, 0.869], ["O", 0.3764, 0.6755, 0.8924], ["O", 0.928, 0.7418, 0.5402], ["O", 0.6294, 0.3345, 0.5536], ["O", 0.0923, 0.7532, 0.7351], ["Si", 0.6969, 0.8276, 0.6075], ["Si", 0.5732, 0.4025, 0.5955], ["Si", 0.6053, 0.6785, 0.6829], ["O", 0.9856, 0.4811, 0.9257], ["O", 0.583, 0.2439, 0.8758], ["O", 0.4026, 0.3592, 0.7219], ["O", 0.5418, 0.5394, 0.5771], ["O", 0.0445, 0.6966, 0.9563], ["O", 0.6076, 0.7713, 0.6418], ["O", 0.5707, 0.2118, 0.7557], ["Si", 0.9414, 0.9178, 0.6399], ["O", 0.7415, 0.7399, 0.4815], ["O", 0.119, 0.4468, 0.6197], ["O", 0.2064, 0.5223, 0.9626], ["O", 0.4146, 0.9281, 0.7464], ["O", 0.1568, 0.5784, 0.8854], ["O", 0.2705, 0.8, 0.4791], ["O", 0.365, 0.1095, 0.6026], ["Si", 0.395, 0.2199, 0.6355], ["O", 0.1499, 0.3248, 0.7277], ["Si", 0.7965, 0.7952, 0.5259], ["O", 0.1401, 0.8015, 0.8853], ["O", 0.1925, 0.2821, 0.8089], ["Si", 0.2026, 0.7793, 0.6257], ["O", 0.2777, 0.7314, 0.6659], ["O", 0.754, 0.759, 0.8209], ["O", 0.089, 0.4936, 0.5388], ["O", 0.8398, 0.5473, 0.8298], ["Si", 0.9119, 0.0635, 0.8611], ["O", 0.5961, 0.7675, 0.7235], ["O", 0.5053, 0.8217, 0.9568], ["O", 0.3772, 0.9583, 0.5356], ["O", 0.7649, 0.4527, 0.9549], ["O", 0.6239, 0.6341, 0.8818], ["O", 0.6186, 0.1045, 0.4503], ["Si", 0.0374, 0.6186, 0.7389], ["Si", 0.1084, 0.3689, 0.7758], ["O", 0.2791, 0.013, 0.9486], ["O", 0.6231, 0.6251, 0.9849], ["O", 0.4899, 0.893, 0.4695], ["Si", 0.8055, 0.0297, 0.5715], ["O", 0.2331, 0.1836, 0.4768], ["O", 0.4331, 0.7225, 0.5336], ["Si", 0.2668, 0.3629, 0.6991], ["O", 0.6585, 0.9529, 0.7684], ["O", 0.1737, 0.0732, 0.5504], ["O", 0.8911, 0.8777, 0.4442], ["O", 0.945, 0.9543, 0.6874], ["O", 0.2635, 0.8947, 0.6033], ["Si", 0.7493, 0.4359, 0.6767], ["O", 0.0395, 0.0427, 0.4798], ["O", 0.1139, 0.1369, 0.986], ["O", 0.4998, 0.7767, 0.7997], ["O", 0.1261, 0.6241, 0.4481], ["O", 0.7967, 0.1695, 0.5593], ["O", 0.9313, 0.2764, 0.9581], ["O", 0.6912, 0.976, 0.6006], ["Si", 0.9916, 0.7934, 0.8724], ["O", 0.567, 0.2809, 0.9591], ["O", 0.2707, 0.2699, 0.6581], ["O", 0.0306, 0.5655, 0.69], ["Si", 0.7121, 0.2573, 0.757], ["Si", 0.3942, 0.6711, 0.7964], ["O", 0.8736, 0.8696, 0.9819], ["Si", 0.4855, 0.5788, 0.8759], ["O", 0.7196, 0.5827, 0.6833], ["Si", 0.7593, 0.2934, 0.5351], ["O", 0.7958, 0.1395, 0.7454], ["O", 0.8288, 0.1309, 0.8957], ["Si", 0.1766, 0.5217, 0.579], ["O", 0.4749, 0.0118, 0.9043], ["Al", 0.9687, 0.7121, 0.5923], ["Si", 0.7955, 0.0132, 0.7741], ["O", 0.9261, 0.5765, 0.6127], ["Si", 0.0973, 0.5716, 0.933], ["O", 0.4917, 0.1813, 0.6732], ["Si", 0.9921, 0.3984, 0.519], ["O", 0.0431, 0.2587, 0.5197], ["O", 0.2675, 0.7119, 0.82], ["O", 0.369, 0.3629, 0.4482], ["O", 0.9543, 0.9334, 0.877], ["O", 0.4773, 0.45, 0.9018], ["Si", 0.1757, 0.1409, 0.8281], ["O", 0.1149, 0.5212, 0.77], ["O", 0.7236, 0.3666, 0.7219], ["O", 0.262, 0.5057, 0.6849], ["O", 0.8951, 0.6371, 0.7559], ["O", 0.6628, 0.3971, 0.6364], ["O", 0.0559, 0.8205, 0.6291], ["Al", 0.8622, 0.3966, 0.8249], ["O", 0.7578, 0.2709, 0.484], ["O", 0.482, 0.5209, 0.4934], ["Si", 0.2931, 0.0127, 0.5736], ["O", 0.6917, 0.76, 0.5617], ["O", 0.4487, 0.3314, 0.6071], ["O", 0.3738, 0.2311, 0.9192], ["O", 0.7374, 0.3, 0.8074], ["Si", 0.2876, 0.0116, 0.749], ["Si", 0.3459, 0.0875, 0.9097], ["O", 0.3144, 0.5155, 0.5597], ["O", 0.6698, 0.0016, 0.9593], ["Si", 0.8694, 0.6718, 0.8055]]}, "structure_after_r2scan_melt": {"lattice_angstrom": [[10.88, 0.0, 0.0], [0.0, 10.88, 0.0], [0.0, 0.0, 31.193]], "sites_fractional": [["Si", 0.9952, 0.9833, 0.4282], ["Si", 0.2854, 0.2414, 0.4348], ["Si", 0.0204, 0.5018, 0.4372], ["Si", 0.2243, 0.7147, 0.4417], ["Si", 0.5416, 0.0034, 0.4284], ["Si", 0.7204, 0.2301, 0.4338], ["Si", 0.4384, 0.4862, 0.4375], ["Si", 0.79, 0.7843, 0.4307], ["Si", 0.1297, 0.3595, 0.3953], ["Si", 0.3855, 0.1048, 0.3907], ["Si", 0.1348, 0.8635, 0.393], ["Si", 0.3636, 0.63, 0.3918], ["Si", 0.6315, 0.3755, 0.3899], ["Si", 0.8793, 0.1294, 0.3933], ["Si", 0.6447, 0.8712, 0.3847], ["Si", 0.8783, 0.6166, 0.3947], ["Si", 0.0011, 0.2516, 0.3491], ["Si", 0.2501, 0.9937, 0.3488], ["Si", 0.0023, 0.7455, 0.3489], ["Si", 0.2431, 0.4931, 0.3484], ["Si", 0.5002, 0.2505, 0.3488], ["Si", 0.7566, 0.0094, 0.3458], ["Si", 0.4987, 0.7511, 0.3491], ["Si", 0.7526, 0.5021, 0.3484], ["Si", 0.125, 0.125, 0.3052], ["Si", 0.375, 0.375, 0.3052], ["Si", 0.125, 0.625, 0.3052], ["Si", 0.375, 0.875, 0.3052], ["Si", 0.625, 0.125, 0.3052], ["Si", 0.875, 0.375, 0.3052], ["Si", 0.625, 0.625, 0.3052], ["Si", 0.875, 0.875, 0.3052], ["Si", 0.0, 0.0, 0.2616], ["Si", 0.25, 0.25, 0.2616], ["Si", 0.0, 0.5, 0.2616], ["Si", 0.25, 0.75, 0.2616], ["Si", 0.5, 0.0, 0.2616], ["Si", 0.75, 0.25, 0.2616], ["Si", 0.5, 0.5, 0.2616], ["Si", 0.75, 0.75, 0.2616], ["Si", 0.125, 0.375, 0.218], ["Si", 0.375, 0.125, 0.218], ["Si", 0.125, 0.875, 0.218], ["Si", 0.375, 0.625, 0.218], ["Si", 0.625, 0.375, 0.218], ["Si", 0.875, 0.125, 0.218], ["Si", 0.625, 0.875, 0.218], ["Si", 0.875, 0.625, 0.218], ["Si", 0.0, 0.25, 0.1744], ["Si", 0.25, 0.0, 0.1744], ["Si", 0.0, 0.75, 0.1744], ["Si", 0.25, 0.5, 0.1744], ["Si", 0.5, 0.25, 0.1744], ["Si", 0.75, 0.0, 0.1744], ["Si", 0.5, 0.75, 0.1744], ["Si", 0.75, 0.5, 0.1744], ["Si", 0.125, 0.125, 0.1308], ["Si", 0.375, 0.375, 0.1308], ["Si", 0.125, 0.625, 0.1308], ["Si", 0.375, 0.875, 0.1308], ["Si", 0.625, 0.125, 0.1308], ["Si", 0.875, 0.375, 0.1308], ["Si", 0.625, 0.625, 0.1308], ["Si", 0.875, 0.875, 0.1308], ["Si", 0.9973, 0.0013, 0.0859], ["Si", 0.2472, 0.2539, 0.0889], ["Si", 0.9949, 0.5051, 0.0875], ["Si", 0.2467, 0.7535, 0.0864], ["Si", 0.5012, 0.9996, 0.0875], ["Si", 0.7478, 0.2513, 0.0861], ["Si", 0.4943, 0.504, 0.0896], ["Si", 0.7553, 0.7468, 0.0899], ["Si", 0.1206, 0.3812, 0.0455], ["Si", 0.3721, 0.1237, 0.0481], ["Si", 0.1271, 0.886, 0.0404], ["Si", 0.3733, 0.6293, 0.0432], ["Si", 0.6221, 0.384, 0.0484], ["Si", 0.8646, 0.1217, 0.0383], ["Si", 0.6307, 0.8674, 0.0481], ["Si", 0.8788, 0.6308, 0.0427], ["Si", 0.0207, 0.2324, 0.0034], ["Si", 0.2346, 0.0348, 0.9993], ["Si", 0.9824, 0.7782, 0.9984], ["Si", 0.2602, 0.4889, 0.0025], ["Si", 0.4658, 0.2814, 0.0111], ["Si", 0.758, 0.964, 0.9972], ["Si", 0.53, 0.7254, 0.0049], ["Si", 0.7303, 0.5209, 0.0049], ["O", 0.5508, 0.4421, 0.8423], ["Si", 0.9604, 0.5396, 0.6004], ["Si", 0.0561, 0.0989, 0.5151], ["O", 0.8713, 0.3092, 0.5479], ["O", 0.7808, 0.847, 0.6109], ["Si", 0.489, 0.2753, 0.9177], ["Al", 0.8845, 0.2633, 0.7458], ["Al", 0.9219, 0.2627, 0.8477], ["O", 0.6584, 0.7953, 0.9022], ["O", 0.9553, 0.6848, 0.5904], ["O", 0.8907, 0.1013, 0.7622], ["O", 0.513, 0.2746, 0.7827], ["O", 0.0876, 0.0345, 0.8072], ["O", 0.6436, 0.8862, 0.5405], ["O", 0.3618, 0.3803, 0.9963], ["Si", 0.9073, 0.4038, 0.9354], ["O", 0.3949, 0.6102, 0.6638], ["Si", 0.629, 0.7545, 0.7245], ["Si", 0.3869, 0.1985, 0.7739], ["O", 0.8613, 0.9004, 0.7218], ["O", 0.2434, 0.4285, 0.6738], ["O", 0.082, 0.2265, 0.8589], ["Si", 0.1342, 0.9833, 0.5984], ["O", 0.0145, 0.7353, 0.7554], ["Si", 0.6303, 0.2993, 0.5213], ["Si", 0.6326, 0.6662, 0.8791], ["O", 0.861, 0.358, 0.8883], ["O", 0.7934, 0.4842, 0.6826], ["O", 0.6546, 0.6681, 0.5758], ["Si", 0.5719, 0.8866, 0.9297], ["O", 0.9765, 0.5169, 0.7362], ["O", 0.617, 0.4214, 0.549], ["Si", 0.2019, 0.6143, 0.8341], ["O", 0.7153, 0.5493, 0.8899], ["O", 0.4253, 0.0521, 0.7698], ["Si", 0.2526, 0.5798, 0.6755], ["O", 0.2415, 0.0304, 0.8703], ["O", 0.0993, 0.5257, 0.8123], ["O", 0.5096, 0.7046, 0.5038], ["O", 0.6827, 0.1811, 0.548], ["O", 0.6585, 0.6902, 0.8274], ["Si", 0.5717, 0.936, 0.6558], ["Si", 0.7491, 0.1512, 0.6424], ["Si", 0.5128, 0.5345, 0.6774], ["O", 0.0005, 0.5139, 0.9251], ["O", 0.6252, 0.2756, 0.8994], ["O", 0.4736, 0.4034, 0.6966], ["O", 0.7082, 0.2926, 0.6405], ["O", 0.0527, 0.7276, 0.9555], ["O", 0.4736, 0.9761, 0.6926], ["O", 0.7409, 0.3206, 0.8236], ["Si", 0.9254, 0.8158, 0.6132], ["O", 0.7125, 0.7631, 0.4742], ["O", 0.3993, 0.594, 0.5631], ["O", 0.2185, 0.5522, 0.9569], ["O", 0.1889, 0.8369, 0.7104], ["O", 0.1548, 0.661, 0.8812], ["O", 0.275, 0.7242, 0.4925], ["O", 0.2875, 0.3032, 0.5654], ["Si", 0.3022, 0.1923, 0.6015], ["O", 0.3248, 0.2455, 0.7288], ["Si", 0.594, 0.8235, 0.497], ["O", 0.3209, 0.5307, 0.8397], ["O", 0.9562, 0.3391, 0.7922], ["Si", 0.1438, 0.8207, 0.6593], ["O", 0.187, 0.6808, 0.6449], ["O", 0.8649, 0.5661, 0.8084], ["O", 0.0382, 0.4653, 0.5649], ["O", 0.7576, 0.7167, 0.7553], ["Si", 0.94, 0.029, 0.8093], ["O", 0.656, 0.4909, 0.7717], ["O", 0.4887, 0.8064, 0.9627], ["O", 0.1487, 0.0215, 0.5465], ["O", 0.7935, 0.4437, 0.966], ["O", 0.4861, 0.6366, 0.8857], ["O", 0.6313, 0.1138, 0.4439], ["Si", 0.9391, 0.4527, 0.6915], ["Si", 0.9781, 0.4881, 0.7874], ["O", 0.2932, 0.0009, 0.9524], ["O", 0.6274, 0.6198, 0.9866], ["O", 0.3832, 0.1106, 0.5661], ["Si", 0.6556, 0.8099, 0.5845], ["O", 0.4897, 0.2656, 0.5107], ["O", 0.3887, 0.5128, 0.4854], ["Si", 0.3469, 0.3268, 0.686], ["O", 0.6609, 0.8417, 0.6844], ["O", 0.282, 0.1929, 0.4855], ["O", 0.8973, 0.8804, 0.446], ["O", 0.8506, 0.1319, 0.6056], ["O", 0.9948, 0.9316, 0.5927], ["Si", 0.7326, 0.4371, 0.6387], ["O", 0.0731, 0.0527, 0.4669], ["O", 0.1291, 0.1382, 0.9896], ["O", 0.217, 0.6093, 0.7251], ["O", 0.1161, 0.6128, 0.4504], ["O", 0.9102, 0.0811, 0.5264], ["O", 0.974, 0.2889, 0.9577], ["O", 0.5389, 0.8541, 0.6146], ["Si", 0.8898, 0.8084, 0.7605], ["O", 0.5128, 0.2264, 0.9663], ["O", 0.3703, 0.2416, 0.6444], ["O", 0.0106, 0.5089, 0.6501], ["Si", 0.6484, 0.3398, 0.7828], ["Si", 0.1651, 0.7321, 0.7485], ["O", 0.8745, 0.8741, 0.9834], ["Si", 0.4415, 0.5015, 0.8695], ["O", 0.5943, 0.5023, 0.633], ["Si", 0.8276, 0.1694, 0.5561], ["O", 0.5337, 0.8282, 0.7546], ["O", 0.8738, 0.1096, 0.8439], ["Si", 0.3808, 0.6377, 0.5138], ["O", 0.4724, 0.9557, 0.8987], ["Al", 0.5547, 0.5492, 0.5726], ["Si", 0.7958, 0.0318, 0.728], ["O", 0.8211, 0.487, 0.6022], ["Si", 0.1104, 0.6136, 0.9292], ["O", 0.1847, 0.1112, 0.6193], ["Si", 0.9947, 0.3688, 0.5278], ["O", 0.0785, 0.2479, 0.5193], ["O", 0.2193, 0.7257, 0.7979], ["O", 0.3924, 0.3459, 0.4316], ["O", 0.89, 0.8875, 0.8042], ["O", 0.4206, 0.4091, 0.91], ["Si", 0.175, 0.1282, 0.8382], ["O", 0.2787, 0.1995, 0.809], ["O", 0.6601, 0.0235, 0.7471], ["O", 0.9613, 0.3089, 0.7], ["O", 0.5909, 0.6224, 0.7075], ["O", 0.8163, 0.1108, 0.6863], ["O", 0.9923, 0.8081, 0.6599], ["Al", 0.6932, 0.3959, 0.872], ["O", 0.7193, 0.306, 0.4797], ["O", 0.9749, 0.4415, 0.4828], ["Si", 0.3617, 0.2185, 0.5287], ["O", 0.5123, 0.9251, 0.4718], ["O", 0.6324, 0.0624, 0.6391], ["O", 0.3884, 0.1797, 0.8991], ["O", 0.7269, 0.2815, 0.743], ["Si", 0.518, 0.9733, 0.7425], ["Si", 0.3484, 0.0389, 0.9057], ["O", 0.5837, 0.477, 0.4274], ["O", 0.6685, 0.9782, 0.9546], ["Si", 0.7269, 0.5992, 0.795]]}, "structure_after_r2scan": {"lattice_angstrom": [[10.88, 0.0, 0.0], [0.0, 10.88, 0.0], [0.0, 0.0, 31.193]], "sites_fractional": [["Si", 0.9815, 0.973, 0.4311], ["Si", 0.2842, 0.2538, 0.437], ["Si", 0.0125, 0.4979, 0.4378], ["Si", 0.2162, 0.708, 0.4419], ["Si", 0.5353, 0.0133, 0.4279], ["Si", 0.7246, 0.2352, 0.433], ["Si", 0.4483, 0.5006, 0.4383], ["Si", 0.7683, 0.7807, 0.4331], ["Si", 0.1267, 0.3601, 0.396], ["Si", 0.3782, 0.1151, 0.3912], ["Si", 0.1267, 0.8613, 0.3951], ["Si", 0.3571, 0.63, 0.3911], ["Si", 0.6375, 0.3729, 0.3864], ["Si", 0.8781, 0.1267, 0.3942], ["Si", 0.6348, 0.8733, 0.385], ["Si", 0.8702, 0.6162, 0.3973], ["Si", 0.0004, 0.2484, 0.3494], ["Si", 0.2467, 0.9928, 0.3499], ["Si", 0.9971, 0.7416, 0.3506], ["Si", 0.2429, 0.4932, 0.349], ["Si", 0.4977, 0.2489, 0.348], ["Si", 0.7558, 0.0072, 0.3464], ["Si", 0.4962, 0.7471, 0.3486], ["Si", 0.7558, 0.5041, 0.3467], ["Si", 0.125, 0.125, 0.3052], ["Si", 0.375, 0.375, 0.3052], ["Si", 0.125, 0.625, 0.3052], ["Si", 0.375, 0.875, 0.3052], ["Si", 0.625, 0.125, 0.3052], ["Si", 0.875, 0.375, 0.3052], ["Si", 0.625, 0.625, 0.3052], ["Si", 0.875, 0.875, 0.3052], ["Si", 0.0, 0.0, 0.2616], ["Si", 0.25, 0.25, 0.2616], ["Si", 0.0, 0.5, 0.2616], ["Si", 0.25, 0.75, 0.2616], ["Si", 0.5, 0.0, 0.2616], ["Si", 0.75, 0.25, 0.2616], ["Si", 0.5, 0.5, 0.2616], ["Si", 0.75, 0.75, 0.2616], ["Si", 0.125, 0.375, 0.218], ["Si", 0.375, 0.125, 0.218], ["Si", 0.125, 0.875, 0.218], ["Si", 0.375, 0.625, 0.218], ["Si", 0.625, 0.375, 0.218], ["Si", 0.875, 0.125, 0.218], ["Si", 0.625, 0.875, 0.218], ["Si", 0.875, 0.625, 0.218], ["Si", 0.0, 0.25, 0.1744], ["Si", 0.25, 0.0, 0.1744], ["Si", 0.0, 0.75, 0.1744], ["Si", 0.25, 0.5, 0.1744], ["Si", 0.5, 0.25, 0.1744], ["Si", 0.75, 0.0, 0.1744], ["Si", 0.5, 0.75, 0.1744], ["Si", 0.75, 0.5, 0.1744], ["Si", 0.125, 0.125, 0.1308], ["Si", 0.375, 0.375, 0.1308], ["Si", 0.125, 0.625, 0.1308], ["Si", 0.375, 0.875, 0.1308], ["Si", 0.625, 0.125, 0.1308], ["Si", 0.875, 0.375, 0.1308], ["Si", 0.625, 0.625, 0.1308], ["Si", 0.875, 0.875, 0.1308], ["Si", 0.997, 0.0025, 0.0849], ["Si", 0.2443, 0.2543, 0.0891], ["Si", 0.9968, 0.5034, 0.0872], ["Si", 0.2465, 0.7569, 0.086], ["Si", 0.4999, 0.9995, 0.0877], ["Si", 0.7495, 0.2487, 0.0858], ["Si", 0.4974, 0.5039, 0.0885], ["Si", 0.7549, 0.7477, 0.0895], ["Si", 0.1207, 0.3804, 0.0444], ["Si", 0.369, 0.1269, 0.0477], ["Si", 0.1283, 0.8839, 0.0394], ["Si", 0.3748, 0.6325, 0.0447], ["Si", 0.6237, 0.3802, 0.0455], ["Si", 0.8657, 0.1222, 0.0384], ["Si", 0.6302, 0.8702, 0.048], ["Si", 0.8789, 0.6322, 0.0427], ["Si", 0.0208, 0.2326, 0.0021], ["Si", 0.2355, 0.0367, 0.9976], ["Si", 0.9814, 0.7791, 0.9979], ["Si", 0.2626, 0.4958, 0.0033], ["Si", 0.4623, 0.283, 0.01], ["Si", 0.7575, 0.9644, 0.9975], ["Si", 0.5313, 0.7266, 0.0049], ["Si", 0.732, 0.5221, 0.0037], ["O", 0.5494, 0.4375, 0.8433], ["Si", 0.9652, 0.5269, 0.601], ["Si", 0.0543, 0.0879, 0.5161], ["O", 0.869, 0.3003, 0.5471], ["O", 0.7846, 0.8233, 0.6123], ["Si", 0.4862, 0.2766, 0.9172], ["Al", 0.8803, 0.2616, 0.7486], ["Al", 0.9272, 0.2586, 0.8492], ["O", 0.6602, 0.793, 0.9027], ["O", 0.9654, 0.6726, 0.5907], ["O", 0.8869, 0.0991, 0.7631], ["O", 0.5078, 0.275, 0.7815], ["O", 0.0858, 0.0376, 0.8068], ["O", 0.6676, 0.8938, 0.5426], ["O", 0.3635, 0.3884, 0.9956], ["Si", 0.9112, 0.4073, 0.9339], ["O", 0.3994, 0.611, 0.6667], ["Si", 0.6329, 0.7501, 0.7243], ["Si", 0.386, 0.1948, 0.7725], ["O", 0.863, 0.901, 0.7226], ["O", 0.2508, 0.4261, 0.6732], ["O", 0.0858, 0.2282, 0.8582], ["Si", 0.1324, 0.9753, 0.5987], ["O", 0.0153, 0.7348, 0.7557], ["Si", 0.6282, 0.2903, 0.5219], ["Si", 0.6328, 0.6638, 0.8791], ["O", 0.8622, 0.3551, 0.8882], ["O", 0.7961, 0.4732, 0.6818], ["O", 0.6532, 0.661, 0.5702], ["Si", 0.5731, 0.8862, 0.9297], ["O", 0.9734, 0.5129, 0.7368], ["O", 0.6186, 0.4065, 0.553], ["Si", 0.2018, 0.6144, 0.8338], ["O", 0.7215, 0.55, 0.8883], ["O", 0.4244, 0.0489, 0.7678], ["Si", 0.2567, 0.5755, 0.6767], ["O", 0.2431, 0.0277, 0.8688], ["O", 0.0991, 0.5244, 0.8123], ["O", 0.4731, 0.7767, 0.5244], ["O", 0.6802, 0.1663, 0.5457], ["O", 0.6547, 0.6909, 0.8269], ["Si", 0.5739, 0.9257, 0.6551], ["Si", 0.746, 0.1462, 0.6419], ["Si", 0.518, 0.5317, 0.6776], ["O", 0.0082, 0.5126, 0.922], ["O", 0.6278, 0.2905, 0.9074], ["O", 0.4813, 0.3986, 0.6955], ["O", 0.7001, 0.2868, 0.6393], ["O", 0.0469, 0.7309, 0.9536], ["O", 0.4688, 0.9635, 0.6898], ["O", 0.733, 0.3106, 0.8254], ["Si", 0.9294, 0.8014, 0.6141], ["O", 0.6732, 0.7595, 0.4735], ["O", 0.4009, 0.5821, 0.5621], ["O", 0.2191, 0.5595, 0.958], ["O", 0.1896, 0.8339, 0.7108], ["O", 0.1576, 0.6609, 0.881], ["O", 0.2715, 0.7092, 0.4916], ["O", 0.2866, 0.2937, 0.5647], ["Si", 0.3019, 0.1843, 0.6012], ["O", 0.326, 0.2417, 0.7271], ["Si", 0.5845, 0.8481, 0.5022], ["O", 0.3221, 0.5311, 0.8393], ["O", 0.9518, 0.3378, 0.7942], ["Si", 0.1458, 0.813, 0.6596], ["O", 0.1908, 0.6742, 0.6456], ["O", 0.8667, 0.568, 0.8091], ["O", 0.0409, 0.4537, 0.5644], ["O", 0.7607, 0.7149, 0.7556], ["Si", 0.9386, 0.0277, 0.8098], ["O", 0.6579, 0.4895, 0.7737], ["O", 0.4898, 0.8077, 0.9635], ["O", 0.1475, 0.0111, 0.5472], ["O", 0.8012, 0.4552, 0.9639], ["O", 0.4887, 0.6315, 0.8874], ["O", 0.631, 0.1217, 0.4399], ["Si", 0.9419, 0.4445, 0.6919], ["Si", 0.9771, 0.4866, 0.788], ["O", 0.2987, 0.0116, 0.951], ["O", 0.628, 0.6212, 0.9869], ["O", 0.3823, 0.1013, 0.5663], ["Si", 0.6612, 0.8009, 0.5833], ["O", 0.4885, 0.2564, 0.5092], ["O", 0.4626, 0.5607, 0.4852], ["Si", 0.3542, 0.322, 0.6852], ["O", 0.6655, 0.8378, 0.6848], ["O", 0.2809, 0.1863, 0.4849], ["O", 0.8762, 0.877, 0.4498], ["O", 0.8455, 0.1245, 0.605], ["O", 0.9929, 0.9224, 0.5937], ["Si", 0.7334, 0.4301, 0.6372], ["O", 0.0674, 0.036, 0.4683], ["O", 0.1255, 0.1342, 0.9874], ["O", 0.2148, 0.6048, 0.7258], ["O", 0.1058, 0.6095, 0.4498], ["O", 0.9087, 0.0685, 0.5273], ["O", 0.9763, 0.2932, 0.9572], ["O", 0.5447, 0.8419, 0.6143], ["Si", 0.8906, 0.8071, 0.7607], ["O", 0.4888, 0.217, 0.965], ["O", 0.3711, 0.2354, 0.6435], ["O", 0.0144, 0.4961, 0.6499], ["Si", 0.6446, 0.3383, 0.7846], ["Si", 0.1649, 0.7297, 0.7486], ["O", 0.8714, 0.8735, 0.983], ["Si", 0.4395, 0.4987, 0.8696], ["O", 0.5976, 0.5039, 0.6329], ["Si", 0.8252, 0.1601, 0.5552], ["O", 0.5329, 0.8217, 0.7535], ["O", 0.8754, 0.1061, 0.8456], ["Si", 0.3919, 0.6555, 0.517], ["O", 0.474, 0.9518, 0.8984], ["Al", 0.5539, 0.5388, 0.5722], ["Si", 0.7938, 0.0308, 0.7278], ["O", 0.8233, 0.479, 0.6007], ["Si", 0.1103, 0.6171, 0.9285], ["O", 0.183, 0.1062, 0.6191], ["Si", 0.9931, 0.3581, 0.5275], ["O", 0.0764, 0.2364, 0.5197], ["O", 0.2187, 0.7258, 0.7976], ["O", 0.3706, 0.3748, 0.4435], ["O", 0.8878, 0.8869, 0.8043], ["O", 0.41, 0.4058, 0.9092], ["Si", 0.1753, 0.1275, 0.8374], ["O", 0.2776, 0.1959, 0.8072], ["O", 0.6548, 0.0231, 0.7442], ["O", 0.9615, 0.3026, 0.7029], ["O", 0.5975, 0.6165, 0.7088], ["O", 0.8146, 0.1111, 0.6861], ["O", 0.9945, 0.7965, 0.6612], ["Al", 0.6926, 0.3939, 0.8727], ["O", 0.7154, 0.3071, 0.4794], ["O", 0.9721, 0.4326, 0.4833], ["Si", 0.3613, 0.2086, 0.5283], ["O", 0.5137, 0.9527, 0.4752], ["O", 0.6318, 0.0534, 0.639], ["O", 0.4039, 0.1762, 0.8919], ["O", 0.7243, 0.2814, 0.745], ["Si", 0.515, 0.9674, 0.74], ["Si", 0.3542, 0.0406, 0.9036], ["O", 0.5849, 0.471, 0.4223], ["O", 0.6666, 0.9797, 0.9552], ["Si", 0.7272, 0.5999, 0.7963]]}, "definitions": "The barrier for holes is the channel's valence edge less the insulator's, and that for electrons is the insulator's conduction edge less the channel's. By our own rule, the glass's valence edge passes over one filled level for every 20 anions, which in oxides usually puts it 0.2 to 0.7 eV under the highest, and with nitrogen can put it further. Its conduction edge passes over up to as many empty levels that are spread over fewer than ten atoms.", "run_times": ["r²SCAN and HSE06 on the channel's crystal in our DFT code (8 atoms): 26 s on 16 vCPUs (Intel Xeon).", "melt, quench and vibrations of the glass with PET-MAD, 6 runs (118 atoms): 2,426 to 2,746 s each on 4 vCPUs (AMD EPYC).", "r²SCAN relaxation of the glass in our DFT code, 6 runs (118 atoms): 82 to 181 s each on 16 vCPUs (AMD EPYC, Intel Xeon).", "levels of the glass in our DFT code, once with HSE06 and twice with dielectric-dependent PBE0, 6 runs (118 atoms): 219 to 574 s each on 16 vCPUs (AMD EPYC, Intel Xeon).", "melt and quench of the insulator on the channel with PET-MAD, 4 runs (231 atoms): 1,242 to 1,548 s each on 16 vCPUs (AMD EPYC).", "r²SCAN dynamics of the stack in our DFT code, 156 runs (231 atoms): 379 to 3,353 s each on 16 vCPUs (AMD EPYC, Intel Xeon).", "r²SCAN relaxation of the stack in our DFT code, 8 runs (231 atoms): 87 to 292 s each on 16 vCPUs (AMD EPYC, Intel Xeon)."]}